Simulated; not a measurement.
{"formula": "RuIr3O8", "space_group": "Immm", "property": "Mössbauer parameters", "of": {"nucleus": "99Ru"}, "method": {"name": "r²SCAN", "program": "dft", "known_error": "In our tests its isomer shifts missed 11 measured ones by 0.06 mm/s on average, of a range of 1.9."}, "notes": ["The parameters are for atoms at rest. Velocities are for the γ ray of 89.4 keV. The coupling is eQVzz, for the excited level's tabulated quadrupole moment Q of +231 mb (Stone, IAEA, INDC(NDS)-0833, 2021).", "The hyperfine field rests on the calculated magnetic order, leaves out its orbital and dipolar parts, which can be as large, and isn't given as a value. In our tests on two oxides, with parallel spins, it was 0.9 and 2.9 times the measured one.", "The isomer shift is against Ru metal, from the density at the nucleus by a straight line that is fitted to the measured shifts of 11 sites. Four of those are complex ions, which we calculated in salts of our own choice. We haven't compared this nucleus's calculated couplings with measured ones.", "Spin–orbit coupling is left out, which can move the gradients at and beside Ir. In our tests it moved some heavy elements' by next to nothing, and Bi's in Bi₂Se₃ by over half.", "The gradients are those of the magnetic state, whose order, uneven filling of the orbitals or slight distortion can give a site a gradient or an asymmetry that the structure's symmetry forbids.", "The gradient at Ru depends on how its open d shell is filled, which spin–orbit coupling, left out here, can change. In our tests on four salts of Fe with nearly degenerate d orbitals, the splittings were mostly 1.6 to 3 times too large.", "Where the asymmetry is near 1, the signs and Vzz's axis say little.", "The remaining notes are on the crystal's structure and ground state.", "Without a U, r²SCAN can turn an insulating oxide or halide with moments into a metal.", "The magnetic orders were compared without spin–orbit coupling, which is strong on Ru, and can change which is lowest.", "r²SCAN can give a metal moments that are too large, or that the real one lacks, and can choose the wrong order."], "structure": {"cell": {"a": 6.301, "b": 6.342, "c": 6.346}, "sites": [["Ru", "2a", 0, 0, 0], ["Ir", "2b", 0, 0.5, 0.5], ["Ir", "4f", 0.2509, 0.5, 0], ["O", "4i", 0, 0, 0.3077], ["O", "4j", 0.5, 0, 0.3081], ["O", "8n", 0.2493, 0.1918, 0]], "relaxed_in": "r²SCAN", "starting_structure": "an ordered model of a disordered alloy, made by putting other elements into a structure from the Materials Project or the Crystallography Open Database and relaxing it with the learned potential PET-OMat"}, "values": {"sites": {"Ru": {"isomer_shift_mm_per_s": -0.29, "quadrupole_coupling_mm_per_s": 0.9, "Vzz_1e21_V_per_m2": 11.6, "asymmetry": 0.9, "Vzz_axis": "along c (towards a neighbouring O)", "contact_hyperfine_field_T": null}}}, "ground_state": {"method": "r²SCAN", "program": "dft", "energy_above_hull_meV_per_atom": 0, "magnetic_order": "ferromagnetic"}, "notes_on_the_results": {"notes": ["At Ru the calculation gives a contact hyperfine field of −14.6 T, counted as positive along the crystal's net spin moment.", "By Löwdin's projections, Ru's d orbitals hold 6.32 electrons, and dxy + dx²−y² − (dxz + dyz)/2 − dz² is +0.43, with z along the axis of Vzz. These counts move charge from anions to cations, so they compare only between sites with like neighbours, and to about 0.03 electron. A positive imbalance makes Vzz more positive, but uneven p orbitals, which aren't counted, often outweigh it."]}, "run_times": {"this_property": ["r²SCAN single point with electric field gradients, 2 runs (12 atoms, spin-polarised): 45 s (9×9×9 k-mesh) and 56 s (1,372 k-points) on 16 vCPUs (AMD EPYC).", "r²SCAN single point (12 atoms, 768 k-points, spin-polarised): 52 s on 16 vCPUs (AMD EPYC).", "Together these used 41 vCPU-minutes."]}}